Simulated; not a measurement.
{"formula": "Rb2FeI4", "space_group": "P2_1", "property": "orbital make-up of the electronic states", "method": {"name": "r²SCAN+U+rVV10 (U = 2.5 eV on Fe), with Löwdin's projections of the states", "program": "our DFT code", "known_error": "In our tests on eleven compounds of Cr to Ni, VASP's U, which acts on other orbitals than our DFT code's, gave the d states 1 to 9 points more of the valence edge, in one made the lowest empty state another band's, and moved the d states' centre up by up to 0.4 eV and the anion's p down by up to 0.6 in the five where those were compared, while another choice of orbitals often changes a share by 10 to 60% of itself."}, "notes": ["Our DFT code projects the states on free atoms' orbitals, made orthogonal by Löwdin's method, and our own script averages over energy, so counts and shares are approximate.", "A shell's centre is the mean energy of the middle 80% of its filled states, over all its element's atoms, and its marks are the means around their 10% and 90% points. Its count includes its share of the bonds, so a formally empty shell has one too.", "Energies are from the valence-band top, and states are counted down to −12 eV, or −17 for Rb 4p and I 5p. A shell may have gaps between its marks, so its centre is a mean and needn't be a level. Weight in a distant band can pull a mark far out, and the centre too.", "The U lowers the filled states of the shell that it acts on and raises the empty ones, so these figures depend on its size.", "The shares of the highest filled and the lowest empty state are means over any states that are degenerate with them. Those within 0.3 eV can differ, since a flatter band nearby can outweigh that state.", "The rest of the states lies in shells that aren't named, such as most elements' outer s, or in no orbital, as between the atoms. Most metals' empty p shells aren't projected on, so their neighbours' counts and shares take in part of that weight.", "These states are calculated without spin–orbit coupling, which would split I 5p and Rb 4p.", "The remaining notes are on the crystal's structure and ground state.", "In our tests on five chlorides and bromides, the gap in r²SCAN with a U was up to 1.5 eV too narrow.", "With spin–orbit coupling a gap in r²SCAN+U+rVV10 is usually too narrow, so it needn't be nearer the real one than the gap without.", "r²SCAN+U+rVV10 can choose the wrong magnetic order, or give one to a crystal that really has none."], "caution": "The crystal's structure or ground state is in some doubt; see the notes after the results.", "values": {"filled_shells": {"Rb 4p": {"electrons_per_atom": 6.0, "centre_eV": -10.13, "lower_mark_eV": -10.2, "upper_mark_eV": -10.0}, "Fe 3d": {"electrons_per_atom": 6.3, "centre_eV": -3.84, "lower_mark_eV": -5.0, "upper_mark_eV": -0.6}, "I 5p": {"electrons_per_atom": 5.6, "centre_eV": -1.36, "lower_mark_eV": -2.7, "upper_mark_eV": -0.5}}, "shares_within_0.3_eV_of_the_valence_band_top_percent": {"I 5p": 61, "Fe 3d": 38, "the rest": 2}, "shares_within_0.3_eV_of_the_conduction_band_bottom_percent": {"Fe 3d": 85, "I 5p": 9, "the rest": 6}, "shares_of_the_highest_filled_state_percent": {"I 5p": 50, "Fe 3d": 49, "the rest": 1}, "shares_of_the_lowest_empty_state_percent": {"Fe 3d": 90, "I 5p": 6, "the rest": 4}}, "structure": {"cell": {"a": 7.684, "b": 8.155, "c": 10.189, "beta": 109.64}, "sites": [["Rb", "2a", 0.202, 0, 0.0432], ["Rb", "2a", 0.2796, -0.0058, 0.5785], ["Fe", "2a", 0.2106, 0.5207, 0.7917], ["I", "2a", 0.0008, 0.7548, 0.2684], ["I", "2a", 0.0329, 0.2656, 0.2756], ["I", "2a", 0.3826, 0.5432, 0.0655], ["I", "2a", 0.4169, 0.5263, 0.63]], "relaxed_in": "r²SCAN+U+rVV10 (U = 2.5 eV on Fe)", "starting_structure": "a calculated one from the Materials Project"}, "ground_state": {"method": "r²SCAN+U+rVV10", "program": "our DFT code", "energy_above_hull_meV_per_atom": 0, "magnetic_order": "antiferromagnetic"}, "notes_on_the_results": {"notes": ["The highest energy at which Rb 4p holds most of the states is −9.95 eV, and the next band begins 4.85 eV above that.", "The remaining notes are on the crystal's structure and ground state.", "The electrons with a U may settle in several states, and this is the lowest that a search found in this cell."]}, "run_times": {"this_property": ["Our DFT code, r²SCAN+U+rVV10 single point with density of states (14 atoms, 36 k-points, 336-point k-mesh for the density of states, spin-polarised): 9.1 min on 16 vCPUs (AMD EPYC)."]}}